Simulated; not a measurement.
{"formula": "Ba2MgAl", "space_group": "Cmcm", "property": "plasma frequency and Fermi velocity", "method": {"name": "r²SCAN", "program": "The DFT code and BoltzTraP2 26.3.1", "known_error": "In our tests on 28 metals, its plasma frequencies missed the measured ones by 13% in the median and were mostly too high, most of all in the magnets Fe and FeSn, at 1.7 and 2.6 times the measured."}, "notes": ["BoltzTraP2 interpolated the bands from 324 irreducible k-points. The sums over the Fermi surface are at 300 K, without spin–orbit coupling. The plasma frequency is Drude's, unscreened. All electrons are taken to have one mean free path λ, which isn't calculated. Correlations that make electrons heavier are left out.", "These are the figures of the magnetic order that is given, and can change much with that order."], "caution": "The crystal's structure or ground state is in some doubt; see the notes after the results.", "structure": {"cell": {"a": 10.738, "b": 8.782, "c": 6.268}, "sites": [["Ba", "8g", 0.1717, 0.3587, 0.25], ["Mg", "4a", 0, 0, 0], ["Al", "4c", 0, 0.7225, 0.25]], "relaxed_in": "r²SCAN", "starting_structure": "a calculated one from the Alexandria database"}, "values": {"plasma_frequency_eV": 2.36, "rms_fermi_velocity_1e5_m_per_s": 3.49, "resistivity_times_mean_free_path_1e-16_ohm_m2": 33.3, "lowest_plasma_frequency_eV": 1.42, "highest_plasma_frequency_eV": 2.96, "resistivity_times_mean_free_path_along_best_axis_1e-16_ohm_m2": 22.9, "resistivity_times_mean_free_path_along_worst_axis_1e-16_ohm_m2": 79.1, "spin_polarisation_of_current_percent": 24}, "ground_state": {"method": "r²SCAN", "program": "dft", "energy_above_hull_meV_per_atom": 3, "magnetic_order": "ferromagnetic"}, "notes_on_the_results": {"notes": ["The plasma frequency is 2.96 eV along c, 2.42 along b and 1.42 along a, with a root mean square of 2.36.", "The resistivity times λ is 22.9 × 10⁻¹⁶ Ω m² along c, 29.8 along b and 79.1 along a, with a harmonic mean of 33.3.", "The mean plasma frequency is 1.85 eV for the majority spin and 1.45 eV for the minority spin, which add in squares. In these sums the two spins have 0.38 and 0.26 states per eV and atom, with root-mean-square velocities of 3.58 and 3.36 × 10⁵ m/s. With one relaxation time, the current's spin polarisation is 24%, in favour of the majority spin.", "The remaining notes are on the crystal's structure and ground state.", "DFT often gives a metal weak moments that the real one lacks, so this one's may not be real."]}, "run_times": {"this_property": ["r²SCAN single point with band energies, 5 runs (8 atoms, 288 k-points, spin-polarised): from 30 s (bands at 58 k-points) to 42 s (bands at 320 k-points) on 16 vCPUs (AMD EPYC), summing to 2.8 min.", "BoltzTraP2, band interpolation and Boltzmann transport, 3 runs (8 atoms, 13 bands): from 4 s (58 irreducible k-points) to 4 s (324 irreducible k-points) on 4 vCPUs (AMD EPYC), summing to 12 s.", "Together these used 46 vCPU-minutes."]}}